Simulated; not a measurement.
{"formula": "Na2InGaBr4", "space_group": "P2/m", "property": "band gap", "method": {"name": "HSE06, without phonons or spin–orbit coupling, but for the values that name the coupling", "program": "dft", "known_error": "In our tests on 31 oxides and halides of Zn, Cd, Ga, In, Ge, Sn or Sb, HSE06's gap was nearly always narrower than the measured one, by 0.55 eV on average."}, "notes": ["Coordinates of k are in the reciprocal axes of the conventional cell."], "structure": {"cell": {"a": 7.422, "b": 4.268, "c": 7.775, "beta": 108.42}, "sites": [["Na", "1a", 0, 0, 0], ["Na", "1e", 0.5, 0.5, 0], ["In", "1f", 0, 0.5, 0.5], ["Ga", "1g", 0.5, 0, 0.5], ["Br", "2m", 0.267, 0, 0.78], ["Br", "2n", 0.2495, 0.5, 0.227]], "relaxed_in": "r²SCAN+rVV10", "starting_structure": "a calculated one from the Alexandria database"}, "values": {"band_gap_eV": 3.01, "gap_type": "indirect", "valence_top_at": "zone-boundary point k = (0, 0, 0.5)", "conduction_bottom_at": "zone-boundary point k = (0.5, 0.5, −0.5)", "least_direct_gap_eV": 3.2, "least_direct_gap_at": "zone-boundary point k = (0, 0, 0.5)", "band_gap_with_spin_orbit_eV": 2.98}, "ground_state": {"method": "r²SCAN+rVV10", "program": "dft", "energy_above_hull_meV_per_atom": 90, "band_gap_eV": 2.53, "magnetic_order": "none"}, "notes_on_the_results": {"notes": ["The gap with spin–orbit coupling is HSE06's, less the 0.03 eV that the coupling takes from the gap in r²SCAN on this structure."]}, "run_times": {"this_property": ["HSE06 single point with band energies (8 atoms, 48 k-points, bands at 4 k-points): 17 s on 16 vCPUs (Intel Xeon).", "r²SCAN single point, 2 runs (8 atoms): 10 s (48 k-points) and 20 s (168 k-points) on 4 vCPUs (Intel Xeon).", "r²SCAN single point with band energies, 3 runs (8 atoms, 48 k-points): from 12 s (bands at 17 k-points) to 21 s (bands at 109 k-points) on 4 vCPUs (Intel Xeon), summing to 49 s.", "r²SCAN+SOC single point with band energies (8 atoms, 48 k-points, with a search for the band edges over many further k-points): 10 s on 16 vCPUs (Intel Xeon).", "Together these used 12 vCPU-minutes.", "Of these, the runs added for a study of the band edges with spin–orbit coupling (methods run: r²SCAN, r²SCAN+SOC) used 7.9 vCPU-minutes.", "A calculation may also rest on runs that weren't added for it."]}}